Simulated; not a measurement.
{"formula": "Zr3Pd3Bi4", "space_group": "I-43d", "property": "refractive index and optical absorption", "method": {"name": "r²SCAN by independent particles, moved to HSE06's gap, without excitons, local fields, phonons or spin–orbit coupling", "program": "dft", "known_error": "In our tests on 54 crystals with direct gaps over 1.2 eV, it missed the refractive index measured below the gap by 3% on average, while Abbe numbers were about a quarter too high, and absorption near the edge was often only half the measured."}, "notes": ["The onsets share the error of HSE06's gap. In our tests on nine compounds of Pd, Pt or Ir without moments, none an oxide, fluoride or chloride, HSE06 missed the measured gap by 0.3 eV on average, either way.", "Coordinates of k are in the reciprocal axes of the conventional cell.", "The remaining notes are on the crystal's structure and ground state.", "With spin–orbit coupling a gap in r²SCAN is usually too narrow, so it needn't be nearer the real one than the gap without."], "caution": "Some of these results are doubtful; see the notes after them.", "structure": {"cell": {"a": 9.62}, "sites": [["Zr", "12a", 0.375, 0, 0.25], ["Pd", "12b", 0.875, 0, 0.25], ["Bi", "16c", 0.0921, 0.0921, 0.0921]], "relaxed_in": "r²SCAN", "starting_structure": "a calculated one from the Alexandria database"}, "values": {"refractive_index_at_long_wavelengths": 5.7, "electronic_permittivity": 32.5, "refractive_index_at_589_nm": 4.84, "abbe_number": null, "onset_of_direct_absorption_at_1_per_μm_eV": 1.01, "onset_above_band_gap_eV": 0.24, "onset_of_direct_absorption_at_10_per_μm_eV": 1.13, "direct_absorption_at_589_nm_per_μm": 89, "efficiency_of_an_ideal_solar_cell_0.5_μm_thick_by_direct_absorption_percent": 21.1}, "ground_state": {"method": "r²SCAN", "program": "dft", "energy_above_hull_meV_per_atom": 85, "magnetic_order": "none"}, "notes_on_the_results": {"notes": ["Every transition is moved up by 0.15 eV, which makes the least direct gap 1.01 eV, as in HSE06. The band gap in HSE06 is 0.77 eV, and without phonons nothing is absorbed between the two.", "The transition across r²SCAN's least direct gap, at a point near k = (0.54, 0, 0), is allowed: its Kane energy 2|p|²/m is 1.72 eV, as a mean over polarisations. That is summed over the 2 transitions within about 0.03 eV of the lowest.", "Up to 8 eV, the mean ε₂, smoothed by 0.1 eV, has a peak of 52 at 1.5 eV.", "Light of 589 nm lies above the direct gap, so the index there is the real part of a complex one, which we haven't tested and which can change fast with the wavelength. The index doesn't rise from 656 nm to 486, where it is 4.87 and 4.17, so it has no Abbe number.", "Sunlight (AM1.5G) offers 56.5 mA/cm² above the band gap of 0.77 eV, of which a film 500 nm thick on a mirror, with no reflection at its front, absorbs 47.5 by direct transitions. With only the radiative loss of a perfect absorber with that gap, a film's efficiency would be 21.1%.", "Spin–orbit coupling, which is left out, narrows the least direct gap by 0.15 eV, and may move the onsets by as much.", "The remaining notes are on the crystal's structure and ground state.", "The ground state's band edges weren't searched for again with spin–orbit coupling, so its gap with that may be too wide.", "Spin–orbit coupling narrows the gap in r²SCAN little, if at all. In our tests on such compounds of Pb, Bi or Po, that gap was typically 20 to 30% narrower than HSE06's, which may itself be too wide."]}, "run_times": {"this_property": ["HSE06 single point with band energies (20 atoms, 32 k-points, bands at 1 k-point): 56 s on 16 vCPUs (AMD EPYC).", "r²SCAN single point with independent-particle optics (20 atoms, 5×5×5 k-mesh, 294 bands, k·p interpolation between the k-points): 2.2 min on 4 vCPUs (AMD EPYC).", "r²SCAN single point with independent-particle optics (20 atoms, 5×5×5 k-mesh, 1 k-point for the optics, 89 empty bands): 54 s on 4 vCPUs (AMD EPYC).", "Together these used 27 vCPU-minutes."]}}